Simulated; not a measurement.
{"film": "amorphous SiBCN with 8% H", "gas": "H₂O", "bond": "B–N", "reaction": "B–N + H₂O → B–OH + H–N", "method": "Plane-wave PAW DFT in VASP 6.6.1, at Γ, in fixed periodic cells with one molecule and no spin. The learned potential PET-MAD, with D3(BJ), proposed paths from each bond's roomiest sides, chose the bonds that DFT repeats, and chose the optimiser's steps. r²SCAN+rVV10 converged every minimum and saddle on its own forces at 400 eV, and relaxed down both sides of each saddle. Vibrations, and the energies that an outcome or a doubt quotes, are also at those settings. The other energies are single points at those structures, at 600 eV and with harder PAW datasets for most non-metals, in r²SCAN+rVV10, r²SCAN, rev-vdW-DF2 and PBE0-D3(BJ), of which the last three may prefer other structures. The top and the products were also tried as a triplet and with opposed spins, in r²SCAN+rVV10.", "cells": "The film is modelled by 5 periodic cells, with no surface, which were chosen from 12 for a low energy and a wide gap. Each was built from chosen groups, with no dangling bond, by Wooten, Winer and Weaire's bond switching on our own rough springs, at a chosen 2.3 g/cm³, so its chemistry is assumed, and a deposited film has more defects. The learned potential PET-MAD-S 1.6 then relaxed each, with or without a brief anneal, and kept whichever of 20 or more local disturbances lowered it, and r²SCAN+rVV10 relaxed it to zero stress. Relaxing them broke a few bonds in four of the five, so their gaps and their easiest reactions may be those of defects. This record uses 3 of them, with their atoms relaxed again in VASP.", "atoms_in_a_cell": {"Si": 28, "B": 24, "N": 54, "C": 8, "H": 10}, "check_against_measurements": "These reactions missed our check against the literature, which is thin, and covers only H₂O and H₂ at Si–O, Ge–O, Si–Si and Si–N. With zero-point energies, r²SCAN+rVV10's lowest energies of reaction were 0.5 to 1.6 eV under four measured enthalpies, in silica, a sodium silicate and amorphous silicon, with one sign right. That mean error of 1.1 eV, or 530% of their size, misses both our first mark of 35% and the looser 0.3 eV that replaced it. Looking afterwards, we found each measured value between our lowest and typical ones, so these quickly made cells' most strained bonds are probably weaker than those that such measurements see. Only two of three measured orders were right, as H₂ came out harder to free from silicon than from its nitride. Two barriers met their mark of 25% on average, which says little: H₂'s release from silicon was 36% too high, and SiO₂'s typical barrier for H₂O matched a value that a model only extrapolates from the growth of cracks.", "known_errors": "In 14 such reactions of small molecules, all four functionals put the top too low against CCSD(T), by 0.16 to 0.23 eV on average (12 to 18%). So their agreement doesn't bound the error, and a rate may be 10³ to 10⁴ times too high at 25 °C, though tunnelling would raise the true one. Their energies of reaction were 0.03 to 0.05 eV off (4 to 8%). At 26 bonds in films, none of them a sulphide or selenide, our second DFT code agreed in r²SCAN+rVV10 to about 0.01 eV (1 to 2%). So did a 2×2×2 mesh, but for In₂O₃ and silicon's Si–Si, where it was 0.05 to 0.08 eV higher (3 to 13%). The search can miss the molecule's lowest pose near a bond, which leaves a barrier too low. The rest is by the learned potential. In a cell twice as wide, tops moved by 0.05 eV on average (3%) and products by 0.08 eV (13%), mostly down. The choice of random bonds leaves a typical value unsure by about 0.2 eV (11% of a top, and 27% of an energy of reaction), and a lowest value depends on these cells' few most strained bonds. In eight cases of silicon's compounds with no metal, a search with twice the effort moved no lowest or median top or energy of reaction by over 0.07 eV (7% of their mean size).", "definitions": "The molecule H–Y splits across one of the film's bonds M–X, to give M–Y and X–H. Here M is B, X is N, and Y is the molecule's O. Energies over the free gas include the strain of making room in a cell of fixed volume, which a surface would spare, and which can outweigh the bonds' own energies in a dense film or for a large molecule. The molecule reacts alone, inside the film. A second molecule, a surface, a charge or a radical can lower the barrier greatly. Other reactions, as where H goes to an atom that isn't bonded to M, weren't searched, and may be easier or end lower. These products too may lie lower once they have moved further apart. The top is the path's highest saddle, and the barrier counts from the lowest minimum found before it, which is usually the intact molecule near the bond or bound to M. Its way through the film to that minimum isn't included, and may be the slower step. The potential also proposed other forms of the molecule and of the products near the path's two ends, and the ways between those and the path weren't followed. The energy of reaction is that of the products' lowest form found. Where the film relaxed lower once the gas was taken away, energies count from that. Rates are for one bond, by harmonic transition-state theory, with no tunnelling or back reaction. Only the molecule, M, X and X's own H vibrate, none more softly than 60 cm⁻¹. A prefactor goes with the barrier as given, and so holds the zero-point term. The rate at 1 bar is the rate once there times the chance that a molecule is there, in equilibrium with an ideal gas, and free energies have each gas at 1 bar. The film needn't last at these temperatures.", "search": "The cells have 175 such bonds. The potential searched 24 at random, and 24 more whose tops or products were their cell's lowest in a quicker look at the rest. At the random ones it found a saddle at 12, other bonds reacting too or instead at 7, the molecule splitting at another bond first at 2, products that didn't last at 2 and no path at 1. Those counts aren't DFT's.", "summary_eV": {"the lowest top over the free gas": {"r²SCAN+rVV10": -0.3, "r²SCAN": -0.05, "rev-vdW-DF2": -0.25, "PBE0-D3(BJ)": -0.25, "note": "M and X stay bonded."}, "the barrier at the bond with the lowest top": {"r²SCAN+rVV10": 0.81, "r²SCAN": 0.81, "rev-vdW-DF2": 0.8, "PBE0-D3(BJ)": 0.95, "note": "M and X stay bonded."}, "the lowest energy of reaction": {"r²SCAN+rVV10": -2.35, "r²SCAN": -2.1, "rev-vdW-DF2": -2.18, "PBE0-D3(BJ)": -2.34}, "a typical top over the free gas": {"r²SCAN+rVV10": 0.91, "r²SCAN": 1.14, "rev-vdW-DF2": 0.96, "PBE0-D3(BJ)": 0.95, "note": "It's over 3 bonds. The potential found a path of this reaction's own at only 12 of 24 random bonds. M and X stay bonded at 1 of them."}, "a typical barrier": {"r²SCAN+rVV10": 1.64, "r²SCAN": 1.64, "rev-vdW-DF2": 1.61, "PBE0-D3(BJ)": 1.66, "note": "It's over 3 bonds. The potential found a path of this reaction's own at only 12 of 24 random bonds. M and X stay bonded at 1 of them."}, "a typical energy of reaction": {"r²SCAN+rVV10": -0.39, "r²SCAN": -0.17, "rev-vdW-DF2": -0.21, "PBE0-D3(BJ)": -0.35, "note": "It's over 3 bonds. The potential found a path of this reaction's own at only 12 of 24 random bonds. M and X stay bonded at 1 of them."}}, "methods_agree_on": {"the sign of the lowest energy of reaction": true, "the sign of a typical energy of reaction": true, "the order of the bonds' tops": false, "the order of their energies of reaction": true}, "bonds": [{"cell": 1, "atoms_M_and_X": [30, 64], "chosen_for": "being typical", "outcome": "The path has one saddle. The barrier counts from another minimum of the molecule's, which lies 0.47 eV under the path's start. The products' lowest form is 0.15 eV under the path's own end. M and X stay bonded in the products.", "over_the_free_gas_and_the_bare_film_eV": {"before the top": {"r²SCAN+rVV10": -0.73, "r²SCAN": -0.49, "rev-vdW-DF2": -0.66, "PBE0-D3(BJ)": -0.64}, "top": {"r²SCAN+rVV10": 0.91, "r²SCAN": 1.14, "rev-vdW-DF2": 0.95, "PBE0-D3(BJ)": 0.96}, "products": {"r²SCAN+rVV10": 0.23, "r²SCAN": 0.46, "rev-vdW-DF2": 0.3, "PBE0-D3(BJ)": 0.26}}, "barrier_eV": {"r²SCAN+rVV10": 1.64, "r²SCAN": 1.63, "rev-vdW-DF2": 1.61, "PBE0-D3(BJ)": 1.6}, "r²SCAN+rVV10": {"zero-point_energies_to_add_eV": {"before the top": 0.07, "top": -0.01, "products": 0.13}, "top's_imaginary_wavenumber_with_the_rest_of_the_film_held_per_cm": 1253, "bare_film": {"M's_neighbours_Å": "N 1.43, N 1.47, N 1.47", "X's_neighbours_Å": "B 1.43, B 1.45, B 1.51", "angles_at_X_from_M_degrees": [111, 123], "distances_Å": {"M–X": 1.43}, "Bader_charges": {"M": 2.26, "X": -2.26}, "gap_at_Γ_eV": {"r²SCAN+rVV10": 2.67, "PBE0-D3(BJ)": 4.09}}, "before the top": {"distances_Å": {"M–X": 1.43, "M–Y": 3.61, "Y–H": 0.97, "X–H": 4.04}, "Bader_charges": {"M": 2.26, "X": -2.26, "Y": -1.27, "H": 0.6}, "Y's_neighbours_Å": "H 0.97, H 0.99", "gap_at_Γ_eV": {"r²SCAN+rVV10": 2.66, "PBE0-D3(BJ)": 4.09}}, "top": {"distances_Å": {"M–X": 1.58, "M–Y": 1.6, "Y–H": 1.29, "X–H": 1.28}, "Bader_charges": {"M": 2.31, "X": -2.15, "Y": -1.32, "H": 0.56}, "gap_at_Γ_eV": {"r²SCAN+rVV10": 2.66, "PBE0-D3(BJ)": 4.09}}, "products": {"distances_Å": {"M–X": 1.62, "M–Y": 1.43, "Y–H": 3.23, "X–H": 1.03}, "Bader_charges": {"M": 2.33, "X": -1.96, "Y": -1.44, "H": 0.43}, "Y's_neighbours_Å": "H 0.97, B 1.43", "gap_at_Γ_eV": {"r²SCAN+rVV10": 2.69, "PBE0-D3(BJ)": 4.12}}, "atoms_about_M_at_the_top_Å": "B(M) 0.00 0.00 0.00; N -0.80 1.22 0.42; N -0.51 -1.35 0.47; N(X) 0.44 -0.02 -1.51; O(Y) 1.50 0.18 0.51; H(H) 1.48 0.03 -0.77; H 1.71 1.11 0.71; B -1.19 1.25 1.79; B 0.45 -1.39 -2.05; Si -1.38 -1.15 1.88; B -0.13 -2.65 0.02; B 0.60 1.29 -2.31; N -0.72 0.22 2.68; Si -1.08 2.59 -0.56; N 0.63 -2.58 -1.22; N -0.02 2.53 -1.87; H 2.82 -0.55 1.86; H -1.57 0.70 -2.99; N 0.36 -1.69 -3.44; N 1.59 1.24 -3.32; N 3.27 -1.88 -0.95; H 2.32 1.05 3.10; H 1.92 0.31 -3.58; N -1.10 0.69 -3.90; N 3.84 -0.59 1.82", "rates": {"25 °C": {"log10_prefactor_per_s": 13.0, "log10_rate_once_there_per_s": -14.7, "log10_rate_at_1_bar_per_s": -14.7, "its_range_over_the_methods": [-14.7, -14.0], "free_energy_of_reaction_eV": 0.82}, "400 °C": {"log10_prefactor_per_s": 12.0, "log10_rate_once_there_per_s": -0.2, "log10_rate_at_1_bar_per_s": -2.0, "its_range_over_the_methods": [-3.7, -2.0], "free_energy_of_reaction_eV": 1.46}, "900 °C": {"log10_prefactor_per_s": 11.7, "log10_rate_once_there_per_s": 4.7, "log10_rate_at_1_bar_per_s": 1.0, "its_range_over_the_methods": [0.0, 1.0], "free_energy_of_reaction_eV": 2.28}}}}, {"cell": 1, "atoms_M_and_X": [36, 92], "chosen_for": "a low top", "outcome": "The path has one saddle. The barrier counts from another minimum of the molecule's, which lies 0.17 eV under the path's start. M and X stay bonded in the products.", "over_the_free_gas_and_the_bare_film_eV": {"before the top": {"r²SCAN+rVV10": -0.78, "r²SCAN": -0.55, "rev-vdW-DF2": -0.71, "PBE0-D3(BJ)": -0.7}, "top": {"r²SCAN+rVV10": 0.08, "r²SCAN": 0.31, "rev-vdW-DF2": 0.06, "PBE0-D3(BJ)": 0.11}, "products": {"r²SCAN+rVV10": -0.98, "r²SCAN": -0.75, "rev-vdW-DF2": -0.92, "PBE0-D3(BJ)": -0.96}}, "barrier_eV": {"r²SCAN+rVV10": 0.86, "r²SCAN": 0.86, "rev-vdW-DF2": 0.77, "PBE0-D3(BJ)": 0.81}, "r²SCAN+rVV10": {"zero-point_energies_to_add_eV": {"before the top": 0.07, "top": -0.01, "products": 0.12}, "top's_imaginary_wavenumber_with_the_rest_of_the_film_held_per_cm": 1259, "bare_film": {"M's_neighbours_Å": "N 1.46, N 1.46, C 1.65", "X's_neighbours_Å": "B 1.46, Si 1.69, Si 1.70", "angles_at_X_from_M_degrees": [109, 114], "distances_Å": {"M–X": 1.46}, "Bader_charges": {"M": 2.12, "X": -2.32}, "gap_at_Γ_eV": {"r²SCAN+rVV10": 2.67, "PBE0-D3(BJ)": 4.09}}, "before the top": {"distances_Å": {"M–X": 1.48, "M–Y": 3.33, "Y–H": 0.97, "X–H": 3.41}, "Bader_charges": {"M": 2.12, "X": -2.31, "Y": -1.26, "H": 0.6}, "Y's_neighbours_Å": "H 0.97, H 0.98", "gap_at_Γ_eV": {"r²SCAN+rVV10": 2.69, "PBE0-D3(BJ)": 4.11}}, "top": {"distances_Å": {"M–X": 1.61, "M–Y": 1.63, "Y–H": 1.2, "X–H": 1.34}, "Bader_charges": {"M": 2.16, "X": -2.21, "Y": -1.32, "H": 0.58}, "gap_at_Γ_eV": {"r²SCAN+rVV10": 2.83, "PBE0-D3(BJ)": 4.29}}, "products": {"distances_Å": {"M–X": 1.66, "M–Y": 1.45, "Y–H": 2.24, "X–H": 1.03}, "Bader_charges": {"M": 2.19, "X": -2.02, "Y": -1.44, "H": 0.47}, "Y's_neighbours_Å": "H 0.97, B 1.45", "gap_at_Γ_eV": {"r²SCAN+rVV10": 2.74, "PBE0-D3(BJ)": 4.16}}, "atoms_about_M_at_the_top_Å": "B(M) 0.00 0.00 0.00; N 0.02 -1.11 1.05; N(X) -0.05 1.44 0.72; O(Y) 1.52 0.35 -0.48; C -1.02 -0.20 -1.33; H(H) 1.20 1.21 0.28; H 2.14 -0.33 -0.16; B -0.42 -1.42 -2.18; Si -0.59 -2.59 0.33; Si -1.08 2.45 -0.18; B -2.52 0.27 -0.97; N 0.01 -2.42 -1.30; Si -0.68 1.50 2.31; N -2.55 1.44 -0.08; Si 0.41 -0.95 2.75; Si -1.01 1.22 -2.48; N -0.33 2.59 -1.70; N 0.57 0.75 3.16; N -2.29 0.83 2.58; N -0.97 3.13 2.68; H 3.17 1.68 -2.29; N -1.39 4.03 0.43", "rates": {"25 °C": {"log10_prefactor_per_s": 13.1, "log10_rate_once_there_per_s": -1.4, "log10_rate_at_1_bar_per_s": -1.4, "its_range_over_the_methods": [-1.5, 0.1], "free_energy_of_reaction_eV": -0.41}, "400 °C": {"log10_prefactor_per_s": 12.1, "log10_rate_once_there_per_s": 5.7, "log10_rate_at_1_bar_per_s": 4.3, "its_range_over_the_methods": [2.6, 4.5], "free_energy_of_reaction_eV": 0.22}, "900 °C": {"log10_prefactor_per_s": 11.8, "log10_rate_once_there_per_s": 8.1, "log10_rate_at_1_bar_per_s": 4.7, "its_range_over_the_methods": [3.7, 4.8], "free_energy_of_reaction_eV": 1.01}}}}, {"cell": 1, "atoms_M_and_X": [44, 113], "chosen_for": "low products", "outcome": "The path has one saddle. The barrier counts from another minimum of the molecule's, which lies 0.37 eV under the path's start.", "over_the_free_gas_and_the_bare_film_eV": {"before the top": {"r²SCAN+rVV10": -0.24, "r²SCAN": 0.03, "rev-vdW-DF2": -0.14, "PBE0-D3(BJ)": -0.15}, "top": {"r²SCAN+rVV10": 1.13, "r²SCAN": 1.39, "rev-vdW-DF2": 1.15, "PBE0-D3(BJ)": 1.1}, "products": {"r²SCAN+rVV10": -2.35, "r²SCAN": -2.1, "rev-vdW-DF2": -2.18, "PBE0-D3(BJ)": -2.34}}, "barrier_eV": {"r²SCAN+rVV10": 1.37, "r²SCAN": 1.36, "rev-vdW-DF2": 1.3, "PBE0-D3(BJ)": 1.25}, "r²SCAN+rVV10": {"zero-point_energies_to_add_eV": {"before the top": 0.11, "top": 0.02, "products": 0.13}, "top's_imaginary_wavenumber_with_the_rest_of_the_film_held_per_cm": 1312, "bare_film": {"M's_neighbours_Å": "N 1.44, N 1.48, C 1.63", "X's_neighbours_Å": "H 1.02, B 1.44, B 1.45", "angles_at_X_from_M_degrees": [104, 114], "distances_Å": {"M–X": 1.44}, "Bader_charges": {"M": 2.16, "X": -2.0}, "gap_at_Γ_eV": {"r²SCAN+rVV10": 2.67, "PBE0-D3(BJ)": 4.09}}, "before the top": {"distances_Å": {"M–X": 1.43, "M–Y": 2.88, "Y–H": 0.98, "X–H": 3.38}, "Bader_charges": {"M": 2.15, "X": -2.0, "Y": -1.3, "H": 0.62}, "Y's_neighbours_Å": "H 0.98, H 0.98", "gap_at_Γ_eV": {"r²SCAN+rVV10": 2.67, "PBE0-D3(BJ)": 4.1}}, "top": {"distances_Å": {"M–X": 1.65, "M–Y": 1.57, "Y–H": 1.17, "X–H": 1.44}, "Bader_charges": {"M": 2.16, "X": -1.86, "Y": -1.36, "H": 0.58}, "gap_at_Γ_eV": {"r²SCAN+rVV10": 2.74, "PBE0-D3(BJ)": 4.17}}, "products": {"distances_Å": {"M–X": 4.28, "M–Y": 1.39, "Y–H": 4.43, "X–H": 1.01}, "Bader_charges": {"M": 2.19, "X": -1.58, "Y": -1.44, "H": 0.41}, "Y's_neighbours_Å": "H 0.98, B 1.39", "gap_at_Γ_eV": {"r²SCAN+rVV10": 2.94, "PBE0-D3(BJ)": 4.48}}, "atoms_about_M_at_the_top_Å": "B(M) 0.00 0.00 0.00; N 0.95 -1.12 -0.33; O(Y) 0.81 1.25 -0.50; N(X) -1.17 0.20 -1.14; C -0.72 0.48 1.44; H(H) -0.07 1.12 -1.25; H 1.58 0.96 -1.02; H -1.38 -0.70 -1.58; B -2.26 0.76 -0.39; B -1.05 2.00 0.97; B 0.69 -2.45 0.18; B 0.19 0.27 2.68; Si 1.62 -1.26 -1.98; N -2.06 2.20 -0.11; N -3.20 -0.08 0.39; N -0.20 3.08 1.41; N 1.87 0.23 -2.86; N -0.33 3.22 -1.52; B -1.76 3.11 -1.29; Si 0.10 3.98 -0.01; N -2.15 -2.19 -2.56; N -0.65 -0.11 -4.04; Si 0.71 0.90 -4.07; H 2.81 2.59 -1.86; B 0.40 3.31 -2.72", "rates": {"25 °C": {"log10_prefactor_per_s": 14.1, "log10_rate_once_there_per_s": -9.1, "log10_rate_at_1_bar_per_s": -14.4, "its_range_over_the_methods": [-18.8, -13.9], "free_energy_of_reaction_eV": -1.78}, "400 °C": {"log10_prefactor_per_s": 13.2, "log10_rate_once_there_per_s": 3.0, "log10_rate_at_1_bar_per_s": -3.9, "its_range_over_the_methods": [-5.9, -3.7], "free_energy_of_reaction_eV": -1.19}, "900 °C": {"log10_prefactor_per_s": 13.0, "log10_rate_once_there_per_s": 7.1, "log10_rate_at_1_bar_per_s": -0.1, "its_range_over_the_methods": [-1.3, 0.0], "free_energy_of_reaction_eV": -0.44}}}}, {"cell": 1, "atoms_M_and_X": [52, 113], "chosen_for": "a low top", "outcome": "The path has one saddle. The barrier counts from another minimum of the molecule's, which lies 0.27 eV under the path's start. The molecule rests on another atom than M, and the barrier includes its move from there, where it may split more easily. M and X stay bonded in the products.", "over_the_free_gas_and_the_bare_film_eV": {"before the top": {"r²SCAN+rVV10": -1.1, "r²SCAN": -0.86, "rev-vdW-DF2": -1.05, "PBE0-D3(BJ)": -1.2}, "top": {"r²SCAN+rVV10": -0.3, "r²SCAN": -0.05, "rev-vdW-DF2": -0.25, "PBE0-D3(BJ)": -0.25}, "products": {"r²SCAN+rVV10": -2.17, "r²SCAN": -1.93, "rev-vdW-DF2": -2.03, "PBE0-D3(BJ)": -2.2}}, "barrier_eV": {"r²SCAN+rVV10": 0.81, "r²SCAN": 0.81, "rev-vdW-DF2": 0.8, "PBE0-D3(BJ)": 0.95}, "r²SCAN+rVV10": {"zero-point_energies_to_add_eV": {"before the top": 0.15, "top": 0.01, "products": 0.16}, "top's_imaginary_wavenumber_with_the_rest_of_the_film_held_per_cm": 1350, "bare_film": {"M's_neighbours_Å": "N 1.45, N 1.47, N 1.49", "X's_neighbours_Å": "H 1.02, B 1.44, B 1.45", "angles_at_X_from_M_degrees": [104, 118], "distances_Å": {"M–X": 1.45}, "Bader_charges": {"M": 2.28, "X": -2.0}, "gap_at_Γ_eV": {"r²SCAN+rVV10": 2.67, "PBE0-D3(BJ)": 4.09}}, "before the top": {"distances_Å": {"M–X": 1.45, "M–Y": 2.7, "Y–H": 1.0, "X–H": 2.16}, "Bader_charges": {"M": 2.28, "X": -2.01, "Y": -1.37, "H": 0.66}, "Y's_neighbours_Å": "H 1.00, H 1.00, B 1.61", "other_bonds_changed": {"made": {"B–O(Y)": 1}}, "gap_at_Γ_eV": {"r²SCAN+rVV10": 2.98, "PBE0-D3(BJ)": 4.56}}, "top": {"distances_Å": {"M–X": 1.55, "M–Y": 1.63, "Y–H": 1.19, "X–H": 1.39}, "Bader_charges": {"M": 2.29, "X": -1.9, "Y": -1.33, "H": 0.59}, "gap_at_Γ_eV": {"r²SCAN+rVV10": 2.67, "PBE0-D3(BJ)": 4.09}}, "products": {"distances_Å": {"M–X": 1.6, "M–Y": 1.46, "Y–H": 2.57, "X–H": 1.03}, "Bader_charges": {"M": 2.32, "X": -1.73, "Y": -1.4, "H": 0.45}, "Y's_neighbours_Å": "H 0.96, B 1.46", "gap_at_Γ_eV": {"r²SCAN+rVV10": 2.74, "PBE0-D3(BJ)": 4.17}}, "atoms_about_M_at_the_top_Å": "B(M) 0.00 0.00 0.00; N 0.45 1.38 0.40; N -0.81 -0.82 1.00; N(X) 1.26 -0.75 -0.50; O(Y) -0.55 0.14 -1.52; H(H) 0.59 -0.22 -1.59; H 1.01 -1.70 -0.83; H -1.15 -0.56 -1.85; B 1.47 1.17 1.43; B 2.25 -0.95 0.54; B 0.79 2.30 -0.74; Si 0.13 -0.74 2.54; C 1.79 -0.33 1.94; H -2.00 1.43 -1.41; Si -1.90 -2.06 0.49; N 0.31 -2.96 -2.01; N -2.47 2.32 -1.25; N 3.44 -1.77 0.26; N 1.79 -0.84 -3.48; H 1.06 -0.46 -4.08; Si 1.55 -2.50 -3.15", "rates": {"25 °C": {"log10_prefactor_per_s": 15.3, "log10_rate_once_there_per_s": 1.6, "log10_rate_at_1_bar_per_s": 1.6, "its_range_over_the_methods": [-0.8, 1.8], "free_energy_of_reaction_eV": -1.56}, "400 °C": {"log10_prefactor_per_s": 14.3, "log10_rate_once_there_per_s": 8.3, "log10_rate_at_1_bar_per_s": 6.9, "its_range_over_the_methods": [5.1, 6.9], "free_energy_of_reaction_eV": -0.93}, "900 °C": {"log10_prefactor_per_s": 14.1, "log10_rate_once_there_per_s": 10.6, "log10_rate_at_1_bar_per_s": 6.1, "its_range_over_the_methods": [5.0, 6.1], "free_energy_of_reaction_eV": -0.12}}}}, {"cell": 2, "atoms_M_and_X": [39, 89], "chosen_for": "being typical", "outcome": "The path has one saddle. The barrier counts from another minimum of the molecule's, which lies 0.31 eV under the path's start.", "over_the_free_gas_and_the_bare_film_eV": {"before the top": {"r²SCAN+rVV10": -0.73, "r²SCAN": -0.53, "rev-vdW-DF2": -0.71, "PBE0-D3(BJ)": -0.69}, "top": {"r²SCAN+rVV10": 0.95, "r²SCAN": 1.19, "rev-vdW-DF2": 0.91, "PBE0-D3(BJ)": 1.0}, "products": {"r²SCAN+rVV10": -0.81, "r²SCAN": -0.59, "rev-vdW-DF2": -0.67, "PBE0-D3(BJ)": -0.7}}, "barrier_eV": {"r²SCAN+rVV10": 1.68, "r²SCAN": 1.72, "rev-vdW-DF2": 1.61, "PBE0-D3(BJ)": 1.69}, "r²SCAN+rVV10": {"zero-point_energies_to_add_eV": {"before the top": 0.08, "top": -0.01, "products": 0.15}, "top's_imaginary_wavenumber_with_the_rest_of_the_film_held_per_cm": 1405, "bare_film": {"M's_neighbours_Å": "N 1.42, N 1.49, C 1.52", "X's_neighbours_Å": "B 1.49, Si 1.73, Si 1.82", "angles_at_X_from_M_degrees": [104, 129], "distances_Å": {"M–X": 1.49}, "Bader_charges": {"M": 2.17, "X": -2.29}, "gap_at_Γ_eV": {"r²SCAN+rVV10": 2.74, "PBE0-D3(BJ)": 4.3}}, "before the top": {"distances_Å": {"M–X": 1.49, "M–Y": 3.91, "Y–H": 0.97, "X–H": 3.33}, "Bader_charges": {"M": 2.17, "X": -2.29, "Y": -1.26, "H": 0.6}, "Y's_neighbours_Å": "H 0.97, H 0.98", "gap_at_Γ_eV": {"r²SCAN+rVV10": 2.73, "PBE0-D3(BJ)": 4.29}}, "top": {"distances_Å": {"M–X": 1.7, "M–Y": 1.57, "Y–H": 1.27, "X–H": 1.31}, "Bader_charges": {"M": 2.22, "X": -2.13, "Y": -1.33, "H": 0.54}, "gap_at_Γ_eV": {"r²SCAN+rVV10": 2.72, "PBE0-D3(BJ)": 4.28}}, "products": {"distances_Å": {"M–X": 2.78, "M–Y": 1.38, "Y–H": 2.39, "X–H": 1.02}, "Bader_charges": {"M": 2.23, "X": -2.01, "Y": -1.41, "H": 0.42}, "Y's_neighbours_Å": "H 0.97, B 1.38", "gap_at_Γ_eV": {"r²SCAN+rVV10": 2.75, "PBE0-D3(BJ)": 4.31}}, "atoms_about_M_at_the_top_Å": "B(M) 0.00 0.00 0.00; N -0.55 0.95 0.94; C 0.91 -1.03 0.73; O(Y) 0.79 0.41 -1.30; H(H) 0.01 -0.58 -1.52; N(X) -1.15 -0.81 -0.95; H 1.72 0.14 -1.17; B -0.07 -1.57 1.84; Si 0.63 -2.66 -0.01; Si -1.24 2.41 0.46; Si -0.29 0.81 2.66; Si 2.28 -0.29 1.63; Si -2.14 -1.94 0.22; Si -1.99 -0.20 -2.39; C -0.82 -2.77 1.17; N 0.32 -2.95 -1.74; N -3.17 -0.91 1.20; N -1.10 1.13 -3.16; B -0.56 2.40 -2.69; N -3.42 0.40 -1.79; Si -1.38 -2.97 -2.23; N -2.31 -1.69 -3.22; C -2.63 -3.42 -0.87", "rates": {"25 °C": {"log10_prefactor_per_s": 13.2, "log10_rate_once_there_per_s": -15.2, "log10_rate_at_1_bar_per_s": -15.2, "its_range_over_the_methods": [-15.9, -14.0], "free_energy_of_reaction_eV": -0.22}, "400 °C": {"log10_prefactor_per_s": 12.2, "log10_rate_once_there_per_s": -0.4, "log10_rate_at_1_bar_per_s": -2.2, "its_range_over_the_methods": [-4.0, -1.9], "free_energy_of_reaction_eV": 0.41}, "900 °C": {"log10_prefactor_per_s": 11.9, "log10_rate_once_there_per_s": 4.6, "log10_rate_at_1_bar_per_s": 1.0, "its_range_over_the_methods": [-0.1, 1.2], "free_energy_of_reaction_eV": 1.2}}}}, {"cell": 3, "atoms_M_and_X": [38, 63], "chosen_for": "being typical", "outcome": "The path has one saddle. The barrier counts from another minimum of the molecule's, which lies 0.68 eV under the path's start. That minimum was found close by in another search, which may not be among these runs. The molecule rests on another atom than M, and the barrier includes its move from there, where it may split more easily.", "over_the_free_gas_and_the_bare_film_eV": {"before the top": {"r²SCAN+rVV10": -0.73, "r²SCAN": -0.49, "rev-vdW-DF2": -0.59, "PBE0-D3(BJ)": -0.79}, "top": {"r²SCAN+rVV10": 0.86, "r²SCAN": 1.09, "rev-vdW-DF2": 1.02, "PBE0-D3(BJ)": 0.89}, "products": {"r²SCAN+rVV10": -0.57, "r²SCAN": -0.38, "rev-vdW-DF2": -0.25, "PBE0-D3(BJ)": -0.62}}, "barrier_eV": {"r²SCAN+rVV10": 1.59, "r²SCAN": 1.58, "rev-vdW-DF2": 1.61, "PBE0-D3(BJ)": 1.67}, "r²SCAN+rVV10": {"zero-point_energies_to_add_eV": {"before the top": 0.15, "top": 0.0, "products": 0.14}, "top's_imaginary_wavenumber_with_the_rest_of_the_film_held_per_cm": 1195, "bare_film": {"M's_neighbours_Å": "N 1.42, N 1.51, C 1.60", "X's_neighbours_Å": "B 1.51, Si 1.75, Si 1.82", "angles_at_X_from_M_degrees": [124, 140], "distances_Å": {"M–X": 1.51}, "Bader_charges": {"M": 2.16, "X": -2.26}, "gap_at_Γ_eV": {"r²SCAN+rVV10": 2.25, "PBE0-D3(BJ)": 3.82}}, "before the top": {"distances_Å": {"M–X": 1.51, "M–Y": 3.04, "Y–H": 1.02, "X–H": 4.59}, "Bader_charges": {"M": 2.16, "X": -2.26, "Y": -1.35, "H": 0.64}, "Y's_neighbours_Å": "H 0.98, H 1.02, B 1.57", "other_bonds_changed": {"made": {"B–O(Y)": 1}}, "gap_at_Γ_eV": {"r²SCAN+rVV10": 2.11, "PBE0-D3(BJ)": 3.72}}, "top": {"distances_Å": {"M–X": 1.88, "M–Y": 1.54, "Y–H": 1.18, "X–H": 1.33}, "Bader_charges": {"M": 2.2, "X": -2.11, "Y": -1.38, "H": 0.59}, "gap_at_Γ_eV": {"r²SCAN+rVV10": 2.25, "PBE0-D3(BJ)": 3.83}}, "products": {"distances_Å": {"M–X": 2.62, "M–Y": 1.37, "Y–H": 2.15, "X–H": 1.01}, "Bader_charges": {"M": 2.23, "X": -1.98, "Y": -1.45, "H": 0.45}, "Y's_neighbours_Å": "H 0.97, B 1.37", "gap_at_Γ_eV": {"r²SCAN+rVV10": 2.25, "PBE0-D3(BJ)": 3.82}}, "atoms_about_M_at_the_top_Å": "B(M) 0.00 0.00 0.00; N 1.06 0.06 0.96; O(Y) -1.10 1.06 0.16; C -0.75 -1.34 -0.41; H(H) -0.60 1.33 -0.88; N(X) 0.59 1.08 -1.42; H -0.93 1.78 0.81; B 1.79 1.33 0.94; B 0.10 -2.59 -0.43; B -1.58 -1.91 0.95; B -1.75 -1.27 -1.68; Si 2.12 -0.95 1.78; N 1.18 -2.68 0.55; H -2.79 1.68 0.26; N 2.96 1.42 0.14; Si 1.68 0.75 -2.72; Si 1.02 2.83 -1.63; H -1.29 3.27 -1.66; N -0.42 3.67 -1.32; H -1.75 2.31 2.76; N -1.54 3.12 2.17; N -3.43 2.47 0.18; N 1.05 -0.06 -4.13; N 1.67 2.46 -3.15", "rates": {"25 °C": {"log10_prefactor_per_s": 15.3, "log10_rate_once_there_per_s": -11.6, "log10_rate_at_1_bar_per_s": -11.6, "its_range_over_the_methods": [-13.4, -11.6], "free_energy_of_reaction_eV": 0.01}, "400 °C": {"log10_prefactor_per_s": 14.2, "log10_rate_once_there_per_s": 2.3, "log10_rate_at_1_bar_per_s": -1.8, "its_range_over_the_methods": [-3.5, -1.8], "free_energy_of_reaction_eV": 0.64}, "900 °C": {"log10_prefactor_per_s": 14.0, "log10_rate_once_there_per_s": 7.1, "log10_rate_at_1_bar_per_s": 1.1, "its_range_over_the_methods": [0.1, 1.1], "free_energy_of_reaction_eV": 1.43}}}}], "run_times": ["r²SCAN+rVV10 relaxation of the film alone, in VASP, 3 runs (124 atoms): 231 to 258 s each on 16 vCPUs (AMD EPYC, Intel Xeon).", "a search for the reaction's paths with the learned potential PET-MAD and D3(BJ), 3 runs (127 atoms): 4,212 to 9,125 s each on 8 vCPUs (AMD EPYC).", "r²SCAN+rVV10 search for the saddle and its two sides, in VASP, with the learned potential PET-MAD choosing the steps, 6 runs (127 atoms): 1,178 to 2,270 s each on 16 vCPUs (AMD EPYC, Intel Xeon).", "r²SCAN+rVV10 relaxation of the products, in VASP, with the learned potential PET-MAD choosing the steps, 6 runs (127 atoms): 186 to 475 s each on 16 vCPUs (AMD EPYC, Intel Xeon).", "single points in r²SCAN+rVV10, then rev-vdW-DF2, then r²SCAN, then PBE0-D3(BJ), in VASP, 22 runs (3 to 127 atoms): 158 to 1,904 s each on 16 vCPUs (AMD EPYC, Intel Xeon).", "r²SCAN+rVV10 vibrations of the reacting atoms, by finite differences, in VASP, 24 runs (124 to 127 atoms): 488 to 1,978 s each on 16 vCPUs (AMD EPYC, Intel Xeon).", "r²SCAN+rVV10 single points with no spin, opposed spins and as a triplet, in VASP, 12 runs (127 atoms): 429 to 657 s each on 16 vCPUs (AMD EPYC, Intel Xeon).", "r²SCAN+rVV10 relaxation of the film once the gas is taken out, in VASP, with the learned potential PET-MAD choosing the steps, 6 runs (124 atoms): 210 to 470 s each on 16 vCPUs (AMD EPYC).", "r²SCAN+rVV10 relaxation and vibrations of the free gas, in VASP (3 atoms): 507 s on 16 vCPUs (Intel Xeon)."]}